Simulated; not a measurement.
{"step": "Ge–H → H in one of that atom's back bonds", "site": "a dangling bond on Ge, backed by two Si and one Ge", "place": "0.9 Å into the Si₀.₅Ge₀.₅ from interface 1, relaxed Si₀.₅Ge₀.₅(001) under SiO₂", "stack": "SiO₂ on relaxed Si₀.₅Ge₀.₅(001)", "series": ["the step X–H → H in one of that atom's back bonds (X is the site's own atom), at the dangling bonds in a stack of SiO₂ on relaxed Si₀.₅Ge₀.₅(001)", "X–H → H in one of that atom's back bonds (X is the site's own atom), at the dangling bond that H106 leaves in a stack of SiO₂ on relaxed Si₀.₇₅Ge₀.₂₅(001), and in stacks of the same bonding, by the channel's share of Ge"], "model": "The clean cell has 212 atoms and is 11.1 × 11.1 Å in the plane. It repeats 18 Å of Si₀.₅Ge₀.₅ and 12 Å of amorphous SiO₂, with no vacuum. In the plane the Si₀.₅Ge₀.₅ has r²SCAN's lattice constant (a = 5.550 Å). The alloy is ordered, but its atoms that bond to the film's anions are all Si, and those that bear H are Ge. Its band edges are those of a 16-atom cell, which in r²SCAN lay within 0.06 eV (about 10% of the gap) of the mean of six random 64-atom ones. The film is one small, fully bonded network of about 2.2 g/cm³, which stands in for the glass. The channel's atoms with one, two and three bonds to O number 5, 2 and 1 at interface 1, and 4, 3 and 2 at interface 2. The cell is one of 48 networks that were annealed by switching bonds under a model of springs, with four H atoms on chosen sorts of site. The learned potential PET-MAD relaxed the lowest, and r²SCAN chose among eight for a low energy, a clean gap, a small field in the channel and a usual density. The cell was aged until 47 anneals and pushes with PET-MAD proposed nothing that r²SCAN put 0.01 eV lower. r²SCAN then relaxed its atoms and its period. A real interface has many local structures, and this is only one.", "method": "Plane-wave PAW DFT in our DFT code, with waves that fade out about a cutoff of 510 eV and end at 561, the one k-point (¼, ¼, ¼) and 0.01 eV of Gaussian smearing. A model of springs sketched routes for this step, with its possible partners and the sides from which they meet. A learned potential followed those, and proposed 3 routes. The meta-GGA r²SCAN took a single point at each one's top, and relaxed the ends of each, with all atoms free in a fixed lattice. It ran a climbing-image nudged elastic band of five inner images on 3 of them, and the one with about the lowest top is given, with a preference for the named bonds and for low ends. The screened hybrid HSE06 then relaxed that route's ends and band again. The values in the double range-separated hybrid HISS are single points on HSE06's structures. The values in the GGA RPBE are single points on r²SCAN's structures. The periodic images of each stage's fitted dipole are removed by this study's own model of layered dielectrics. Every functional's start, top and end were solved with a search for lower electronic states. This is one step at one site of one model, and another mechanism can be lower. The energies have no vibrations, tunnelling or temperature.", "known_errors": "Against 10 measured activation energies of H₂'s reaction with dangling bonds and of the H's loss, with zero-point terms, HSE06 was 0.35 eV off on average (16% of their size). That missed our marks, but beat predicting no change between like cases. The others' mean misses were: HISS 0.36 eV (17%), r²SCAN 0.39 eV (18%). At the Si and Ge of a channel, its barriers counted from H₂ in the gas were on average 0.33 eV too low (21%), and its energies to free an H atom 0.48 eV too high (18%). Some of the measured barriers count from H₂ dissolved in the oxide, which could move that first error by 0.1 eV (6%) either way. Those are all in Si, SiGe, SiC or SiO₂, and no other material's, passivant's or step's energy was checked. In 162 cases drawn at random, a wider search from another seed found a top over 0.1 eV lower in r²SCAN for 11, by up to 1.05 eV (65% of its barrier). In 124 cases, VASP's r²SCAN barrier on the same structures differed by 0.01 eV on average (0.9%).", "notes": ["In r²SCAN another route's end, with the products placed otherwise, lies 0.52 eV under this one's, so the barrier from there is that much higher.", "The two paths differ in whether Ge91–Ge102 changes, so some of the functionals' spread may come from that."], "conventions": "The reaction energy is the end's less the start's. Each is this route's own local minimum, with the reactants or the products side by side, and their lowest form can lie well under it. Atoms keep their numbers in the clean stack, but for added ones and the site's own H, which follow those, and z runs across the layers. Each near atom is given in one periodic image, so a bond may cross the cell's edge. An IAO charge is an atom's charge in our DFT code's intrinsic atomic orbitals.", "bonds_in_HSE06": {"broken": ["Ge91–Ge102"], "formed": ["Ge91–H213"]}, "barrier_eV": {"HSE06": 1.63, "HISS": 1.8, "r²SCAN": 1.56, "RPBE": 1.44}, "reverse_barrier_eV": {"HSE06": 0.22, "HISS": 0.22, "r²SCAN": 0.17, "RPBE": 0.19}, "reaction_energy_eV": {"HSE06": 1.42, "HISS": 1.59, "r²SCAN": 1.4, "RPBE": 1.25}, "agreement_of_the_functionals": {"spread_of_the_barrier": "0.36 eV, or 22% of HSE06's barrier", "all_give_the_reaction_energy_one_sign": true}, "paths": {"HSE06": {"distance_along_it_angstrom": [0.0, 0.58, 1.27, 1.96, 2.69, 3.45, 4.16], "uncorrected_energy_eV": [0.0, 0.14, 1.02, 1.63, 1.56, 1.47, 1.42], "lengths_angstrom": {"Ge91–Ge102": [2.48, 2.46, 2.63, 3.06, 3.34, 3.14, 2.79], "Ge91–H213": [3.25, 2.91, 2.26, 1.79, 1.64, 1.64, 1.73]}}, "r²SCAN": {"distance_along_it_angstrom": [0.0, 0.64, 1.29, 1.98, 2.79, 3.5, 4.25], "uncorrected_energy_eV": [0.0, 0.18, 1.02, 1.57, 1.51, 1.44, 1.4], "lengths_angstrom": {"Ge91–Ge102": [2.48, 2.46, 2.65, 3.09, 3.33, 3.08, 2.71], "Ge91–H213": [3.25, 2.85, 2.24, 1.79, 1.63, 1.66, 1.79]}}}, "hydrogen's_vibrations_in_r²SCAN": {"moving_atoms_with_all_others_held": ["H213"], "harmonic_modes_per_cm": {"start": [581, 632, 2055], "top": [474, 671, 1616], "end": [379, 866, 1352]}, "note": "The top's unstable mode needs atoms that are held here, so it isn't among these, and the top's zero-point term keeps a mode too many.", "zero_point_energy_to_add_eV": {"barrier": {"H": -0.031, "D": -0.022}, "reverse_barrier": {"H": 0.01, "D": 0.007}, "reaction_energy": {"H": -0.042, "D": -0.029}}}, "rates": {"about": "Estimates as (kT/h) exp(−barrier/kT), with any zero-point term above, and with no entropy or tunnelling. They are for atoms that already lie as at that end, so the supply of a reactant isn't in them. A barrier under 0.15 eV has none, nor has a path with no top between its ends, or an end that is held or that lies over a dip. The isotope ratio is from the harmonic partition functions of the modes above. An error of 0.1 eV is a factor of 18 at 125 °C, and of 6 at 400 °C.", "forward at 125 °C": {"log10_per_second": {"HSE06": -7.3, "HISS": -9.5, "r²SCAN": -6.4, "RPBE": -4.9}, "spread_in_decades": 4.6, "rate_over_that_with_D_for_every_moving_H": 1.3}, "forward at 400 °C": {"log10_per_second": {"HSE06": 1.2, "HISS": -0.1, "r²SCAN": 1.7, "RPBE": 2.6}, "spread_in_decades": 2.7, "rate_over_that_with_D_for_every_moving_H": 1.1}, "reverse at 125 °C": {"log10_per_second": {"HSE06": 10.0, "HISS": 10.0, "r²SCAN": 10.6, "RPBE": 10.4}, "spread_in_decades": 0.6, "rate_over_that_with_D_for_every_moving_H": 0.9}, "reverse at 400 °C": {"log10_per_second": {"HSE06": 11.4, "HISS": 11.4, "r²SCAN": 11.8, "RPBE": 11.6}, "spread_in_decades": 0.4, "rate_over_that_with_D_for_every_moving_H": 1.0}}, "electrons_in_HSE06": {"gap of Si₀.₅Ge₀.₅, eV": 0.93, "start": {"iao_charges": {"H213": -0.04, "Ge102": -0.05, "Ge91": -0.1}}, "top": {"iao_charges": {"H213": -0.03, "Ge102": -0.13, "Ge91": -0.01}, "localised orbitals over the valence edge of Si₀.₅Ge₀.₅": [{"eV": -0.8, "spin": "both", "filling": 1.0, "largest_shares": {"Ge102": 0.18, "Si94": 0.04, "H213": 0.04, "Ge91": 0.04}}]}, "end": {"iao_charges": {"H213": 0.0, "Ge102": -0.16, "Ge91": 0.0}}}, "ends_in_HSE06": {"start": [{"atom": "H213", "bonds_angstrom": {"Ge102": 1.536}}, {"atom": "Ge102", "bonds_angstrom": {"H213": 1.536, "Si105": 2.397, "Si94": 2.412, "Ge91": 2.478}, "bond_angles_degrees": [105.8, 105.9, 106.2, 106.6, 115.5, 116.1]}, {"atom": "Ge91", "bonds_angstrom": {"Si81": 2.437, "Si99": 2.438, "Ge88": 2.465, "Ge102": 2.478}, "bond_angles_degrees": [93.1, 104.4, 106.0, 111.2, 116.5, 124.4]}], "end": [{"atom": "H213", "bonds_angstrom": {"Ge91": 1.727, "Ge102": 1.774}, "bond_angles_degrees": [105.6]}, {"atom": "Ge102", "bonds_angstrom": {"H213": 1.774, "Si105": 2.478, "Si94": 2.491}, "bond_angles_degrees": [72.1, 78.8, 104.5]}, {"atom": "Ge91", "bonds_angstrom": {"H213": 1.727, "Si99": 2.435, "Si81": 2.436, "Ge88": 2.48}, "bond_angles_degrees": [80.5, 94.3, 107.9, 113.6, 114.8, 129.2]}]}, "near_atoms_in_HSE06_angstrom": {"start": {"H213": [-0.36, -1.32, 0.76], "Ge102": [-1.35, -0.25, 0.29], "Ge91": [-0.02, 1.35, -1.08], "O158": [0.8, 0.79, 2.48], "Si81": [1.38, -0.08, -2.47], "Si105": [-2.37, 1.05, 2.02], "Si94": [-2.85, -1.37, -1.23], "Si90": [2.75, -1.53, -1.15], "Si133": [2.29, 0.19, 2.56], "Si99": [0.75, 3.36, 0.06], "O209": [-1.35, 2.19, 2.57], "O155": [2.16, -1.39, 2.58], "O182": [0.96, 3.26, 1.71], "Ge88": [-1.47, 2.61, -2.63], "Si97": [1.94, -3.55, -0.07], "Ge86": [-1.47, -2.82, -2.56], "O143": [-3.52, 1.8, 1.17], "O195": [1.75, -3.64, 1.59], "Ge89": [0.01, -4.28, -1.27], "O150": [-3.08, 0.36, 3.31], "O212": [-2.82, -3.46, 1.05], "Si85": [-4.23, 0.05, -2.53], "Si101": [-4.04, -2.83, 0.12], "Si92": [2.54, 4.12, -1.31], "Si80": [-2.86, 1.27, -4.01], "Si96": [-2.79, 4.07, -1.27], "Si103": [-4.21, 2.92, 0.23], "O178": [-1.34, -3.74, 3.27]}, "top, those over 0.1 Å from the start": {"H213": [0.0, 0.0, 0.0], "Ge102": [-1.32, -0.7, 0.65]}, "end, those over 0.1 Å from the start": {"H213": [-1.48, 0.79, -0.64], "Ge102": [-1.11, -0.55, 0.45], "Ge91": [0.04, 1.42, -1.15], "Si105": [-2.35, 0.96, 1.97]}}, "other_routes_in_r²SCAN": ["Its top lies 0.12 eV over the given one's.", "Its top lies 0.14 eV over the given one's."], "run_times": ["r²SCAN relaxation in our DFT code (212 atoms): 49 s on 16 vCPUs (AMD EPYC).", "r²SCAN single point with a search for lower states in our DFT code, 4 runs (212 atoms): 137 to 244 s each on 16 vCPUs (AMD EPYC, Intel Xeon).", "sketches of the reaction's routes from a model of springs: 5 s on 2 vCPUs (Intel Xeon).", "searches for saddles and their ends with a learned potential, and not DFT (212 atoms): 13 s on one shared H100.", "r²SCAN single point in our DFT code, 3 runs (212 atoms): 34 to 54 s each on 16 vCPUs (AMD EPYC, Intel Xeon).", "r²SCAN relaxation of a reaction's end in our DFT code, 6 runs (212 atoms): 84 to 212 s each on 16 vCPUs (AMD EPYC, AMD EPYC 9755, Intel Xeon).", "r²SCAN elastic band in our DFT code, 3 runs (212 atoms): 404 to 1,544 s each on 16 vCPUs (AMD EPYC, Intel Xeon).", "HSE06 relaxation in our DFT code (212 atoms): 384 s on 16 vCPUs (AMD EPYC).", "HSE06 single point with a search for lower states in our DFT code, 4 runs (212 atoms): 33 to 36 s each on one H100.", "HSE06 relaxation of a reaction's end in our DFT code, 2 runs (212 atoms): 12 to 16 s each on one H100.", "HSE06 elastic band in our DFT code (212 atoms): 73 s on one H100.", "HISS single point with a search for lower states in our DFT code, 3 runs (212 atoms): 47 to 48 s each on one H100.", "HISS single point with a search for lower states in our DFT code (212 atoms): 56 s on one H200.", "RPBE single point with a search for lower states in our DFT code, 4 runs (212 atoms): 116 to 309 s each on 16 vCPUs (Intel Xeon).", "r²SCAN displacements of hydrogen in our DFT code, 3 runs (212 atoms): 156 to 331 s each on 16 vCPUs (AMD EPYC, Intel Xeon)."]}